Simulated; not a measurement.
{"formula": "RbNb4Br11", "space_group": "Pmma", "property": "orbital make-up of the electronic states", "method": {"name": "r²SCAN+rVV10, with Löwdin's projections of the states", "program": "our DFT code", "known_error": "In our tests on 61 crystals, our DFT code and VASP agreed within 0.05 eV on a centre and 1 point on a share nine times in ten, but another choice of orbitals often changes a share by 10 to 60% of itself, and typically moves a centre by 0.1 eV, or by 0.3 for an early metal's d and 0.7 for a metal's p."}, "notes": ["Our DFT code projects the states on free atoms' orbitals, made orthogonal by Löwdin's method, and our own script averages over energy, so counts and shares are approximate.", "A shell's centre is the mean energy of the middle 80% of its filled states, over all its element's atoms, and its marks are the means around their 10% and 90% points. Its count includes its share of the bonds, so a formally empty shell has one too.", "Energies are from the valence-band top, and states are counted down to −17 eV. A shell may have gaps between its marks, so its centre is a mean and needn't be a level. Weight in a distant band can pull a mark far out, and the centre too.", "The shares of the highest filled and the lowest empty state are means over any states that are degenerate with them. Those within 0.3 eV can differ, since a flatter band nearby can outweigh that state.", "The rest of the states lies in shells that aren't named, such as most elements' outer s, or in no orbital, as between the atoms. Most metals' empty p shells aren't projected on, so their neighbours' counts and shares take in part of that weight.", "These states are calculated without spin–orbit coupling, which would split Br 4p and Rb 4p."], "caution": "The crystal's structure or ground state is in some doubt; see the notes after the results.", "structure": {"cell": {"a": 16.929, "b": 7.262, "c": 6.933}, "sites": [["Rb", "2e", 0.25, 0, 0.499], ["Nb", "4g", 0, 0.2925, 0], ["Nb", "4j", 0.1392, 0.5, 0.1193], ["Br", "2f", 0.25, 0.5, 0.4174], ["Br", "4i", 0.0848, 0, 0.8563], ["Br", "4j", 0.0862, 0.5, 0.7732], ["Br", "4k", 0.25, 0.2616, 0.9802], ["Br", "8l", 0.0796, 0.2431, 0.3237]], "relaxed_in": "r²SCAN+rVV10", "starting_structure": "a calculated one from the Materials Project"}, "values": {"filled_shells": {"Rb 4p": {"electrons_per_atom": 6.0, "centre_eV": -11.7, "lower_mark_eV": -11.7, "upper_mark_eV": -11.7}, "Nb 4d": {"electrons_per_atom": 4.0, "centre_eV": -2.81, "lower_mark_eV": -7.4, "upper_mark_eV": -0.2}, "Br 4p": {"electrons_per_atom": 5.3, "centre_eV": -4.22, "lower_mark_eV": -6.0, "upper_mark_eV": -2.5}}, "shares_within_0.3_eV_of_the_valence_band_top_percent": {"Nb 4d": 81, "Br 4p": 16, "the rest": 4}, "shares_within_0.3_eV_of_the_conduction_band_bottom_percent": {"Nb 4d": 81, "Br 4p": 16, "the rest": 3}, "shares_of_the_highest_filled_state_percent": {"Nb 4d": 82, "Br 4p": 14, "the rest": 4}, "shares_of_the_lowest_empty_state_percent": {"Nb 4d": 86, "Br 4p": 11, "the rest": 3}}, "ground_state": {"method": "r²SCAN+rVV10", "program": "our DFT code", "energy_above_hull_meV_per_atom": 3, "magnetic_order": "none"}, "notes_on_the_results": {"notes": ["The highest energy at which Rb 4p holds most of the states is −11.63 eV, and the next band begins 5.05 eV above that.", "The remaining notes are on the crystal's structure and ground state.", "In r²SCAN+rVV10, a gap as narrow as this crystal's is often half the real one, or less."]}, "run_times": {"this_property": ["Our DFT code, r²SCAN+rVV10 single point with density of states (32 atoms, 60 k-points, 256-point k-mesh for the density of states): 2.1 min on 16 vCPUs (AMD EPYC)."]}}